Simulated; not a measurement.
{"formula": "TiSeS", "space_group": "R3m", "property": "one free layer's structure and bands, and the energy to peel it off the crystal", "method": {"name": "r²SCAN+rVV10", "program": "dft", "known_error": "In our tests its exfoliation energies lay within the wide scatter of measurements for three crystals and 35% under the one measurement for a fourth, and of gapless layers only graphene has been compared, whose work function it put 0.3 eV too low."}, "notes": ["The layer is polar, so its work functions are for its lower face and then its upper one, by the heights in its structure.", "The layer's values leave out spin–orbit coupling.", "The shortest contact between the crystal's layers is Se–S.", "The layer was relaxed with about 14 Å of vacuum between its images, keeping its symmetry, and wasn't tested for distortions or unstable vibrations. Its cell is converged to about 0.3% by its stress, with any steps made between relaxations in fixed cells.", "The space group and the ground state are the bulk crystal's, as are the sizes of the errors in the later notes, though their warnings about the method hold for the layer too."], "caution": "Some of these results are doubtful; see the notes after them.", "structure": {"free_layer": {"layer_group_in_its_standard_setting": "p3m1", "cell": {"a": 3.476, "b": 3.476, "gamma": 120.0}, "columns": ["element", "x", "y", "height_Å"], "atoms": [["Ti", 0.0, 0.0, 0.132], ["Se", 0.3333, 0.6667, -1.462], ["S", 0.6667, 0.3333, 1.462]], "relaxed_in": "r²SCAN+rVV10"}, "bulk_crystal": {"cell": {"a": 3.476, "c": 18.347}, "sites": [["Ti", "3a", 0, 0, 0], ["Se", "3a", 0, 0, 0.2465], ["S", "3a", 0, 0, 0.7393]], "relaxed_in": "r²SCAN+rVV10", "starting_structure": "a calculated one from the Open Quantum Materials Database"}}, "values": {"exfoliation_energy_meV_per_Å2": 18.5, "exfoliation_energy_meV_per_atom": 65, "exfoliation_energy_from_a_better_stacking_meV_per_Å2": 21.2, "layer_band_gap_eV": 0.0, "layer_band_overlap_eV": 0.06, "layer_work_function_eV": [5.56, 5.58], "layer_step_in_vacuum_level_eV": 0.02, "layer_magnetic_order": "none", "layer_thickness_between_outermost_nuclei_Å": 2.92, "layer_strain_when_freed_percent": 0.0, "layer_spacing_in_the_crystal_Å": 6.12, "shortest_contact_between_layers_Å": 3.77}, "ground_state": {"method": "r²SCAN+rVV10", "program": "dft", "energy_above_hull_meV_per_atom": 9, "magnetic_order": "none"}, "notes_on_the_results": {"notes": ["By an estimate from runs of rigid layers, the crystal would gain 2.7 meV/Å² by sliding its layers to another stacking.", "The layer's bands overlap only slightly, and the method makes gaps too narrow, so the real layer may have one.", "The remaining notes are on the crystal's structure and ground state.", "The crystal lies 9 meV per atom above another structure of this formula, one from the Materials Project in space group P3m1."]}, "run_times": {"this_property": ["r²SCAN+rVV10 single point, 8 runs (3 atoms): from 7 s (256 k-points, cell with vacuum) to 55 s (2,816 k-points) on 4 vCPUs (Intel Xeon), summing to 2.9 min.", "r²SCAN+rVV10 single point (3 atoms, 2,816 k-points): 39 s on 16 vCPUs (Intel Xeon).", "r²SCAN+rVV10 relaxation in a fixed cell (3 atoms, 256 k-points, cell with vacuum, 3 steps): 15 s on 4 vCPUs (Intel Xeon).", "r²SCAN+rVV10 single point with band energies, 2 runs (3 atoms, 256 k-points, cell with vacuum): 10 s (bands at 34 k-points) and 15 s (bands at 168 k-points) on 4 vCPUs (Intel Xeon).", "r²SCAN+rVV10 single point with band energies (3 atoms, 256 k-points, bands at 437 k-points, cell with vacuum): 19 s on 16 vCPUs (Intel Xeon).", "Together these used 30 vCPU-minutes."]}}